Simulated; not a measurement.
{"formula": "Mn11Pd21", "space_group": "P4/mmm", "property": "orbital make-up of the electronic states", "method": {"name": "r²SCAN, with Löwdin's projections of the states", "program": "our DFT code", "known_error": "In our tests on 61 crystals, our DFT code and VASP agreed within 0.05 eV on a centre and 1 point on a share nine times in ten, but another choice of orbitals often changes a share by 10 to 60% of itself, and typically moves a centre by 0.1 eV, or by 0.3 for an early metal's d and 0.7 for a metal's p."}, "notes": ["Our DFT code projects the states on free atoms' orbitals, made orthogonal by Löwdin's method, and our own script averages over energy, so counts and shares are approximate.", "A shell's centre is the mean energy of the middle 80% of its filled states, over all its element's atoms, and its marks are the means around their 10% and 90% points. Its count includes its share of the bonds, so a formally empty shell has one too.", "Energies are from the Fermi level, and states are counted down to −12 eV. A shell may have gaps between its marks, so its centre is a mean and needn't be a level. Weight in a distant band can pull a mark far out, and the centre too.", "Densities of states are of both spins, and are converged to about 5%, except beside narrow peaks and in dips. Those at the Fermi level are averaged over about 0.1 eV, so beside a steep edge they take in its tail.", "The rest of the states lies in shells that aren't named, such as most elements' outer s, or in no orbital, as between the atoms. Most metals' empty p shells aren't projected on, so their neighbours' counts and shares take in part of that weight.", "The remaining notes are on the crystal's structure and ground state.", "r²SCAN can give a metal moments that are too large, or that the real one lacks, and can choose the wrong order.", "r²SCAN's large moments on Mn made several metals' volumes over 5% too large in our tests."], "structure": {"cell": {"a": 7.974, "c": 7.47}, "sites": [["Mn", "1a", 0, 0, 0], ["Mn", "2e", 0, 0.5, 0.5], ["Mn", "4j", 0.2572, 0.2572, 0], ["Mn", "4k", 0.2473, 0.2473, 0.5], ["Pd", "1b", 0, 0, 0.5], ["Pd", "1c", 0.5, 0.5, 0], ["Pd", "1d", 0.5, 0.5, 0.5], ["Pd", "2f", 0, 0.5, 0], ["Pd", "8s", 0.249, 0, 0.247], ["Pd", "8t", 0.2469, 0.5, 0.258]], "relaxed_in": "r²SCAN", "starting_structure": "a calculated one from the Materials Project"}, "values": {"filled_shells": {"Mn 3d": {"electrons_per_atom": 5.4, "centre_eV": -3.18, "lower_mark_eV": -4.7, "upper_mark_eV": -1.3}, "Pd 4d": {"electrons_per_atom": 9.4, "centre_eV": -2.76, "lower_mark_eV": -4.7, "upper_mark_eV": -0.9}}, "states_at_the_fermi_level_per_eV_per_atom": 0.45, "mean_states_per_eV_per_atom_in_ranges_from_the_fermi_level": {"−1.5 to 0 eV": 1.18, "−0.3 to 0 eV": 0.69, "0 to 0.3 eV": 0.35, "0 to 1.5 eV": 0.25}, "shares_at_the_fermi_level_percent": {"Pd 4d": 56, "Mn 3d": 14, "the rest": 30}, "states_at_the_fermi_level_per_eV_per_atom_of_its_element": {"Mn 3d": 0.18, "Pd 4d": 0.38}}, "ground_state": {"method": "r²SCAN", "program": "our DFT code", "energy_above_hull_meV_per_atom": 22, "magnetic_order": "ferrimagnetic"}, "notes_on_the_results": {"notes": ["Within 1.5 eV of the Fermi level the density of states, per eV and atom and averaged over about 0.1 eV, is highest (1.64) at the lower end of that range. Within 1.5 eV of the Fermi level it is lowest (0.17) at +1.20 eV."]}, "run_times": {"this_property": ["Our DFT code, r²SCAN single point with density of states (32 atoms, 5×5×5 k-mesh, 9×9×9 k-mesh for the density of states, spin-polarised): 3.8 min on 16 vCPUs (AMD EPYC)."]}}